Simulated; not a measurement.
{"formula": "BiIn2Te3", "space_group": "Immm", "property": "electric field gradients and quadrupole couplings", "method": {"name": "r²SCAN+rVV10", "program": "dft", "known_error": "In our tests on 74 crystals, 83 quadrupole couplings of various elements lay typically 10% from the measured ones, and within 25% four times in five, though small ones can be far off."}, "notes": ["Spin–orbit coupling is left out, which can move the gradients at and beside Bi, In and Te. In our tests it moved some heavy elements' by next to nothing, and Bi's in Bi₂Se₃ by over half."], "caution": "Some of these results are doubtful; see the notes after them.", "structure": {"cell": {"a": 4.424, "b": 6.311, "c": 13.515}, "sites": [["Bi", "2a", 0, 0, 0], ["In", "4i", 0, 0, 0.3348], ["Te", "2d", 0.5, 0, 0.5], ["Te", "4j", 0.5, 0, 0.1669]], "relaxed_in": "r²SCAN+rVV10", "starting_structure": "a calculated one from the Alexandria database"}, "values": {"sites": null}, "ground_state": {"method": "r²SCAN+rVV10", "program": "dft", "energy_above_hull_meV_per_atom": 59, "magnetic_order": "none"}, "notes_on_the_results": {"notes": ["The gradients are for atoms at rest. Vzz is the tensor's principal value of largest size, in 10²¹ V/m², and η its asymmetry. C_Q is the size of eQVzz/h, for ²⁰⁹Bi, which has spin 9/2 and Q = −422 mb (arXiv:2503.19488). A site's number counts its element's sites in the structure's order. None is given as a value, since a gradient at Bi didn't settle.", "The gradient at Bi didn't settle, since its Vzz of about −15.35 changes by 6.18 on a coarser mesh of k-points.", "Vzz at other sites: In −0.85, Te1 +14.1, Te2 −4.43.", "At another element's site that isn't called unsure, a coarser mesh of k-points may change the gradient by up to a quarter, or by 0.04 × 10²¹ V/m² where it is small."]}, "run_times": {"this_property": ["r²SCAN+rVV10 single point with electric field gradients, 2 runs (6 atoms, 800 eV cutoff): 32 s (1,080 k-points) and 51 s (2,560 k-points) on 16 vCPUs (AMD EPYC)."]}}